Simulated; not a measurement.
{"formula": "NaCaB5O6(OH)6·5H2O", "space_group": "P-1", "property": "relaxed structure and ground state", "method": {"name": "optB86b-vdW", "program": "VASP 6.6.1", "in_general": "The crystal is relaxed with density functional theory in VASP, a plane-wave PAW code, using optB86b-vdW, a nonlocal van der Waals functional, with spin. DFT starts from a learned potential's guess (PET-MAD or PET-OMat) where that lies near the starting structure, and from the starting structure too where the guess goes far. A few collinear magnetic orders are tried wherever a moment survives, and the relaxation keeps the starting symmetry unless such an order lowers it. All this is at 0 K, for perfectly ordered crystals, without zero-point energy, spin–orbit coupling or a Hubbard U. VASP gives the energies, forces and stresses, and our own optimiser moves the atoms and the cell, with the stress corrected for the finite cutoff."}, "values": {"volume_Å3_per_atom": 8.35, "density_g_per_cm3": 2.02, "formation_energy_eV_per_atom": -1.7, "band_gap_eV": 5.24, "least_direct_gap_eV": 5.3, "magnetic_order": "none"}, "structure": {"cell": {"a": 6.594, "b": 8.704, "c": 12.764, "alpha": 105.29, "beta": 90.49, "gamma": 108.26}, "sites": [["Na", "2i", 0.2468, 0.4755, 0.0003], ["Ca", "2i", 0.2993, 0.1431, 0.5258], ["H", "2i", 0.0316, 0.7871, 0.5552], ["H", "2i", 0.0938, 0.5857, 0.8409], ["H", "2i", 0.0646, 0.0841, 0.7075], ["H", "2i", 0.0951, 0.0973, 0.9195], ["H", "2i", 0.127, 0.1463, 0.1072], ["H", "2i", 0.118, 0.4034, 0.328], ["H", "2i", 0.1297, 0.8243, 0.8181], ["H", "2i", 0.1769, 0.4337, 0.6308], ["H", "2i", 0.2971, 0.0753, 0.7294], ["H", "2i", 0.3368, 0.1859, 0.9722], ["H", "2i", 0.2912, 0.5825, 0.4926], ["H", "2i", 0.3237, 0.8044, 0.0914], ["H", "2i", 0.33, 0.8013, 0.9639], ["H", "2i", 0.4252, 0.5353, 0.645], ["H", "2i", 0.3924, 0.3594, 0.8011], ["H", "2i", 0.4914, 0.4453, 0.1812], ["B", "2i", 0.1041, 0.647, 0.2281], ["B", "2i", 0.2228, 0.7636, 0.4289], ["B", "2i", 0.2091, 0.1883, 0.2752], ["B", "2i", 0.3335, 0.947, 0.2994], ["B", "2i", 0.4271, 0.8241, 0.7699], ["O", "2i", 0.0025, 0.4854, 0.8624], ["O", "2i", 0.0617, 0.1109, 0.1708], ["O", "2i", 0.075, 0.8411, 0.4956], ["O", "2i", 0.0947, 0.6237, 0.331], ["O", "2i", 0.1406, 0.3128, 0.3536], ["O", "2i", 0.1872, 0.1883, 0.9815], ["O", "2i", 0.2126, 0.7966, 0.2087], ["O", "2i", 0.2067, 0.0607, 0.3307], ["O", "2i", 0.22, 0.149, 0.7113], ["O", "2i", 0.2416, 0.7635, 0.8178], ["O", "2i", 0.3134, 0.4353, 0.5986], ["O", "2i", 0.3444, 0.7018, 0.4949], ["O", "2i", 0.3831, 0.8969, 0.3945], ["O", "2i", 0.3949, 0.7752, 0.0237], ["O", "2i", 0.4314, 0.2656, 0.2435], ["O", "2i", 0.4637, 0.9705, 0.742], ["O", "2i", 0.484, 0.4637, 0.8547]], "relaxed_in": "optB86b-vdW", "starting_structure": "a measured one from the Crystallography Open Database", "before_relaxation": {"space_group": "P-1", "cell": {"a": 6.678, "b": 8.816, "c": 12.87, "alpha": 104.98, "beta": 90.36, "gamma": 109.05}, "sites": [["Na", "2i", 0.2438, 0.4774, 0.0015], ["Ca", "2i", 0.3042, 0.1422, 0.5256], ["H", "2i", 0.025, 0.807, 0.545], ["H", "2i", 0.078, 0.555, 0.842], ["H", "2i", 0.088, 0.092, 0.718], ["H", "2i", 0.113, 0.12, 0.931], ["H", "2i", 0.122, 0.134, 0.127], ["H", "2i", 0.128, 0.379, 0.331], ["H", "2i", 0.147, 0.811, 0.813], ["H", "2i", 0.229, 0.439, 0.627], ["H", "2i", 0.285, 0.086, 0.73], ["H", "2i", 0.294, 0.192, 0.973], ["H", "2i", 0.302, 0.603, 0.478], ["H", "2i", 0.336, 0.798, 0.078], ["H", "2i", 0.338, 0.809, 0.979], ["H", "2i", 0.418, 0.513, 0.634], ["H", "2i", 0.421, 0.392, 0.816], ["H", "2i", 0.487, 0.445, 0.165], ["B", "2i", 0.1005, 0.6536, 0.23], ["B", "2i", 0.2166, 0.7656, 0.4263], ["B", "2i", 0.2179, 0.1891, 0.276], ["B", "2i", 0.3315, 0.9494, 0.2998], ["B", "2i", 0.4276, 0.8263, 0.7697], ["O", "2i", 0.0025, 0.4776, 0.8597], ["O", "2i", 0.0631, 0.1132, 0.1772], ["O", "2i", 0.0735, 0.842, 0.4932], ["O", "2i", 0.0888, 0.6299, 0.3308], ["O", "2i", 0.1639, 0.3183, 0.3531], ["O", "2i", 0.185, 0.1925, 0.9794], ["O", "2i", 0.2071, 0.8015, 0.211], ["O", "2i", 0.216, 0.065, 0.3323], ["O", "2i", 0.224, 0.1462, 0.7106], ["O", "2i", 0.2405, 0.7617, 0.813], ["O", "2i", 0.3302, 0.4293, 0.6021], ["O", "2i", 0.3317, 0.7008, 0.4915], ["O", "2i", 0.3792, 0.8976, 0.3934], ["O", "2i", 0.3893, 0.7748, 0.0235], ["O", "2i", 0.4333, 0.2591, 0.2398], ["O", "2i", 0.4664, 0.9711, 0.7424], ["O", "2i", 0.487, 0.4707, 0.8586]]}}, "measured": ["Measured at an unlisted temperature: a = 6.678 Å, b = 8.816 Å, c = 12.870 Å, α = 104.98°, β = 90.36° and γ = 109.05° (Ghose et al., American Mineralogist 63, 160, 1978; COD 9000600). The relaxed volume is 3.0% smaller. In the measured cell, the relaxed fractional coordinates put every atom but H within 0.15 Å of its measured place, and every H within 0.35 Å. A measured place of H is often rough, above all where it was found with X-rays, which hardly see H and put it too near the atom that it is bonded to."], "notes_on_the_results": {"notes": ["Relaxed NaCaB₅O₆(OH)₆·5H₂O: space group P-1, 80 atoms in the primitive cell, 8.35 Å³ per atom, 2.02 g/cm³", "Neighbours: Na has 6 O at 2.35 to 2.44 Å [NaO₆ octahedron, angles 83 to 106°]. Ca has 8 O at 2.37 to 2.56 Å [1 more O at 3.28 Å]. H1, H3, H4, H5, H6, H8, H13, H14, H15 and H16 have 1 O at 0.98 to 1.00 Å, and face 1 O at 1.76 to 1.96 Å (O–H···O 153 to 177°). H2, H7, H9, H10 and H12 have 1 O at 1.00 to 1.03 Å, and face 1 O at 1.53 to 1.69 Å (O–H···O 162 to 174°). H11 has 1 O at 0.98 Å, and faces 1 O at 2.13 Å (O–H···O 137°). B1 and B5 have 3 O at 1.36 to 1.39 Å. B2, B3 and B4 have 4 O at 1.46 to 1.52 Å. O1 has 1 H at 1.00 Å, 1 B at 1.39 Å and 2 Na at 2.41 and 2.44 Å. O2, O5 and O10 have 1 H at 0.98 to 1.03 Å and 1 B at 1.39 to 1.51 Å. O3 has 1 H at 1.00 Å, 1 B at 1.50 Å and 2 Ca at 2.50 and 2.53 Å. O4, O7, O15 and O16 have 2 B at 1.36 to 1.52 Å (119 to 123° apart). O6 and O14 have 2 H at 0.98 to 1.00 Å (106 to 110° apart) and 1 Na at 2.35 to 2.42 Å. O8 has 2 B at 1.46 and 1.47 Å (122° apart) and 1 Ca at 2.42 Å. O9 and O11 have 2 H at 0.98 to 1.00 Å (105 to 106° apart) and 1 Ca at 2.42 to 2.44 Å. O12 has 1 H at 0.98 Å, 1 B at 1.46 Å and 1 Ca at 2.37 Å. O13 has 2 B at 1.46 and 1.47 Å (121° apart) and 2 Ca at 2.48 and 2.56 Å. O17 has 2 H at 0.99 Å (106° apart) and 2 Na at 2.39 and 2.44 Å (Na–O–Na 84°). The shortest Na–Na distance is 3.23 Å and Ca–Ca 3.89 Å.", "The strongest bonds, judged by their lengths, form layers, and the shortest contact between those is H–O at 1.65 Å. Between atoms other than H it is O–O at 2.65 Å.", "DFT ends in this structure both from the starting structure and from a learned potential's guess.", "Formation energy: −1.700 eV per atom, from bcc Na (space group Im-3m), fcc Ca (space group Fm-3m), H₂ molecules, α-rhombohedral B (space group R-3m) and O₂ molecules.", "Magnetism: no moments survive from a start with parallel spins.", "Band gap (optB86b-vdW): 5.24 eV, indirect, from the zone-boundary point k = (0, 0.5, −0.5) to Γ. The least direct gap is 5.30 eV, at Γ. Here k is in the reciprocal axes of the conventional cell."]}, "run_times": {"this_calculation": ["The learned potential PET-MAD, first guess at the structure, which DFT may not use (80 atoms): 41 s on 4 vCPUs (AMD EPYC).", "VASP, optB86b-vdW single point, 2 runs (80 atoms, 8 k-points, spin-polarised, light settings): 5.7 to 7.3 min each on 32 vCPUs.", "The learned potential PET-OMat, finite-difference Hessian to precondition DFT's relaxation, 4 runs (80 atoms): 43 to 64 s each on 4 vCPUs, summing to 3.6 min.", "VASP, optB86b-vdW relaxation, 3 runs (80 atoms): from 29 min (6 k-points, 9 steps) to 45 min (8 k-points, 12 steps) on 32 vCPUs, summing to 1.8 h.", "VASP, optB86b-vdW relaxation, unconverged (80 atoms, 6 k-points, 26 steps): 60 min on 32 vCPUs (Intel Xeon).", "VASP, optB86b-vdW single point with band energies (80 atoms, 18 k-points, bands at 130 k-points): 43 min on 32 vCPUs (AMD EPYC).", "Together these used 118 vCPU-hours."]}}